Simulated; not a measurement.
{"formula": "ZrNiCu", "space_group": "I4mm", "property": "relaxed structure and formation energy", "method": {"name": "r²SCAN", "program": "dft", "known_error": "On alloys and other crystals with few anions or none in our tests, it missed measured formation enthalpies by 0.05 eV per atom and volumes by 1.5% on average. Its competing phases and elements may have used any of our builds. Put on one zero, their energies agreed within 0.13 meV per atom in nine of ten, but about one magnetic run in fifty ended in another state."}, "notes": ["A learned potential took the relaxation's first steps, and DFT finished it. No distortion of lower symmetry was looked for, except any that an order of spins or orbitals brings, so the crystal may be unstable against one.", "The hull is built from a list of measured and predicted phases of these elements, in the same method. Most of those were relaxed by a learned potential and then loosely by DFT, which in a few left the potential's cell as it was.", "In our tests the cohesive energies of 22 transition metals missed by 0.4 eV per atom on average, and a compound carries its elements' errors in proportion.", "The states at the Fermi level are averaged over about 0.1 eV.", "The formation energy is relative to ω-Zr (lower in r²SCAN than its usual form), ferromagnetic fcc Ni and fcc Cu."], "values": {"formation_energy_eV_per_atom": -0.276, "energy_above_hull_meV_per_atom": 72, "cohesive_energy_eV_per_atom": 5.02, "band_gap_eV": 0.0, "states_at_fermi_level_per_eV_per_atom": 0.42, "unenhanced_sommerfeld_coefficient_mJ_per_K2_per_mol_of_atoms": 0.99, "density_g_per_cm3": 8.01, "volume_Å3_per_atom": 14.76, "magnetic_order": "none", "dimensions_of_bonding": 3, "is_polar": true, "nearest_neighbours_Å": {"Zr–Cu": 2.63, "Ni–Cu": 2.68}, "neighbours": {"Zr": "5 Cu (1 at 2.63 and 4 at 2.74 Å), 5 Ni (4 at 2.68 and 1 at 2.74 Å) and 4 Zr at 3.30 Å", "Ni": "5 Cu (4 at 2.68 and 1 at 2.76 Å) and 5 Zr (4 at 2.68 and 1 at 2.74 Å)", "Cu": "5 Zr (1 at 2.63 and 4 at 2.74 Å) and 5 Ni (4 at 2.68 and 1 at 2.76 Å)"}, "shortest_distances_of_other_pairs_Å": {"Ni–Ni": 3.3, "Cu–Cu": 3.3}, "lowest_mixture_of_other_formulas": [{"formula": "Zr14Cu51", "space_group": "P-6", "share_of_atoms": 0.425, "formation_energy_eV_per_atom": -0.176, "structure_is_from": "the Materials Project"}, {"formula": "ZrNi", "space_group": "Cmcm", "share_of_atoms": 0.392, "formation_energy_eV_per_atom": -0.456, "structure_is_from": "the Materials Project"}, {"formula": "ZrNi3", "space_group": "P6_3/mmc", "share_of_atoms": 0.183, "formation_energy_eV_per_atom": -0.441, "structure_is_from": "the Materials Project"}], "energy_above_that_mixture_meV_per_atom": 58}, "structure": {"cell": {"a": 3.301, "c": 8.128}, "sites": [["Zr", "2a", 0, 0, 0], ["Ni", "2a", 0, 0, 0.3375], ["Cu", "2a", 0, 0, 0.6765]], "relaxed_in": "r²SCAN", "before_relaxation": {"source": "a calculated one from the Alexandria database", "space_group": "I4mm", "cell": {"a": 3.331, "c": 8.211}, "sites": [["Zr", "2a", 0, 0, 0], ["Ni", "2a", 0, 0, 0.338], ["Cu", "2a", 0, 0, 0.6759]]}}, "notes_on_the_results": {"notes": ["The crystal lies 72 meV per atom above another structure of this formula, one built by analogy with a form of ZrCoCu, in space group Cmcm. That structure has a formation energy of −0.348 eV per atom and 14.7 Å³ per atom, and is listed with 6 atoms in its primitive cell. On its own mesh of k-points, that structure's gap is zero in r²SCAN.", "The relaxed crystal is itself among the listed phases, one built by analogy with a form of TiNiCu.", "No lower state came from starting with parallel or opposed spins."]}, "run_times": {"relaxation_and_ground_state": ["The learned potential PET-OMat, first guess at the structure, which DFT may not use (3 atoms): 9 s on 4 vCPUs (AMD EPYC).", "r²SCAN single point, 9 runs: from 6 s (3 atoms, 1,024 k-points, light settings) to 40 s (6 atoms, 512 k-points, spin-polarised, light settings) on 4 vCPUs (Intel Xeon), summing to 2.8 min.", "r²SCAN relaxation (3 atoms, 864 k-points, 4 steps): 10 s on 4 vCPUs (Intel Xeon).", "r²SCAN relaxation (3 atoms, 4,800 k-points, 5 steps): 12 s on 16 vCPUs (AMD EPYC).", "r²SCAN single point with band energies (3 atoms, 972 k-points, bands at 387 k-points): 22 s on 4 vCPUs (Intel Xeon).", "Together these used 17 vCPU-minutes."]}}